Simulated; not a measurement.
{"formula": "LiV3O8", "space_group": "P2_1/m", "property": "the optical frequencies, with the atoms that move in each", "method": {"name": "lattice dynamics at Γ, starting from the crystal as relaxed in rVV10", "program": "VASP 6.6.1", "run_in": "rVV10", "as_run": ["VASP calculated the vibrations at Γ from displacements in rVV10, for the relaxed crystal."], "in_general": "The harmonic frequencies at the zone centre of the primitive cell are calculated in the ground state's own method and magnetic order, for a metal or an insulator. They leave out the longitudinal shift, anharmonicity and the rest of the zone, so they can't show that a crystal is stable. Against 15 or more crystals' measurements, r²SCAN's and HSE06's highest frequency was typically 2 or 3% off, more if soft. Our DFT code gives the force constants, or VASP the forces on displaced atoms, from which our own scripts take them. The scripts impose the crystal's symmetry and the acoustic sum rule, and find the modes."}, "notes": ["VASP calculated the vibrations at Γ from displacements in rVV10, for the relaxed crystal."], "caution": "Some of these results are doubtful; see the notes after them.", "structure": {"cell": {"a": 6.654, "b": 3.581, "c": 11.845, "beta": 104.16}, "sites": [["Li", "2e", 0.1847, 0.25, 0.1799], ["V", "2e", 0.6999, 0.25, 0.0379], ["V", "2e", 0.7282, 0.25, 0.3068], ["V", "2e", 0.8628, 0.25, 0.581], ["O", "2e", 0.0561, 0.25, 0.4287], ["O", "2e", 0.1806, 0.25, 0.6762], ["O", "2e", 0.3916, 0.25, 0.9584], ["O", "2e", 0.4995, 0.25, 0.2187], ["O", "2e", 0.6617, 0.25, 0.4501], ["O", "2e", 0.7529, 0.25, 0.6891], ["O", "2e", 0.8285, 0.25, 0.9365], ["O", "2e", 0.8786, 0.25, 0.173]], "relaxed_in": "rVV10", "starting_structure": "a calculated one from the Materials Project"}, "values": {"lowest_optical_vibration_at_Γ_in_cm⁻¹": -50, "highest_vibration_at_Γ_without_the_longitudinal_shift_in_cm⁻¹": 1007}, "notes_on_the_results": {"notes": ["Optical vibrations at Γ in cm⁻¹, each with the element that has the largest share of its kinetic energy: 50i (94% Li), 50i (93% Li), 66 (75% V), 74 (57% O), 76 (68% V), 82 (51% V), 102 (73% V), 112 (63% V), 137 (75% V), 144 (49% O), 149 (51% V), 169 (66% V), 186 (62% Li), 186 (50% O), 188 (67% Li), 205 (58% O), 206 (48% O), 207 (87% O), 213 (56% O), 223 (71% O), 232 (83% O), 235 (80% O), 240 (96% O), 242 (70% O), 248 (65% O), 252 (81% O), 260 (71% O), 260 (79% O), 265 (88% O), 269 (73% O), 274 (81% O), 279 (81% O), 291 (80% O), 301 (69% O), 303 (91% O), 304 (92% O), 304 (91% O), 310 (75% O), 327 (63% O), 366 (77% O), 368 (71% O), 387 (58% Li), 400 (63% Li), 434 (75% O), 446 (80% O), 448 (94% O), 458 (88% O), 459 (87% O), 483 (85% O), 488 (95% O), 493 (84% O), 508 (84% O), 520 (99% O), 539 (76% O), 562 (69% O), 597 (66% O), 606 (98% O), 639 (98% O), 684 (87% O), 695 (82% O), 714 (97% O), 773 (75% O), 788 (83% O), 929 (75% O), 943 (76% O), 957 (75% O), 959 (75% O), 995 (74% O), 1007 (74% O). In a polar crystal these are the transverse frequencies.", "An imaginary frequency means that in rVV10 the crystal would distort along that vibration. Moving the atoms along the vibration at 50i cm⁻¹ would lower the space group to P-1.", "With an imaginary vibration, no element's frequency in step with its copies is given, nor the root mean square of all."], "on_the_method": {"caveats": ["An imaginary frequency means that in rVV10 the crystal would distort along that vibration."]}}, "run_times": {"this_calculation": ["VASP, rVV10 forces in one displaced cell for Γ phonons, 48 runs (24 atoms, 60 k-points): 4.2 to 14 min each on 16 vCPUs, summing to 5.5 h."]}}